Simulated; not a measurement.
{"formula": "Ni8Si2As", "space_group": "Immm", "property": "electric field gradients and quadrupole couplings", "method": {"name": "r²SCAN", "program": "our DFT code", "known_error": "In our tests on 74 crystals, 83 quadrupole couplings of various elements lay typically 10% from the measured ones, and within 25% four times in five, though small ones can be far off."}, "notes": ["The gradients are for atoms at rest. Vzz is the tensor's principal value of largest size. A coupling is the size of eQVzz/h, for the isotope's tabulated quadrupole moment Q (Stone, IAEA, INDC(NDS)-0833, 2021). A site's number counts its element's sites in the structure's order."], "caution": "Some of these results are doubtful; see the notes after them.", "structure": {"cell": {"a": 3.629, "b": 6.301, "c": 10.661}, "sites": [["Ni", "4g", 0, 0.3054, 0], ["Ni", "4i", 0, 0, 0.1502], ["Ni", "8l", 0, 0.2249, 0.337], ["Si", "4j", 0.5, 0, 0.3153], ["As", "2b", 0, 0.5, 0.5]], "relaxed_in": "r²SCAN", "starting_structure": "a calculated one from the Alexandria database"}, "values": {"sites": {"Ni1": {"Vzz_1e21_V_per_m2": -2.08, "asymmetry": 0.74, "isotope": "61Ni", "quadrupole_coupling_size_MHz": 8.16, "highest_NQR_line_MHz": 4.44}, "Ni2": {"Vzz_1e21_V_per_m2": -4.25, "asymmetry": 0.51, "isotope": "61Ni", "quadrupole_coupling_size_MHz": 16.6, "highest_NQR_line_MHz": 8.67}, "Ni3": {"Vzz_1e21_V_per_m2": 1.81, "asymmetry": 0.92, "isotope": "61Ni", "quadrupole_coupling_size_MHz": 7.09, "highest_NQR_line_MHz": 4.01}, "Si": {"Vzz_1e21_V_per_m2": -0.63, "asymmetry": 0.7}, "As": {"Vzz_1e21_V_per_m2": -2.91, "asymmetry": 0.83, "Vzz_axis": "along c", "isotope": "75As", "quadrupole_coupling_size_MHz": 21.8, "highest_NQR_line_MHz": 12.1}}}, "ground_state": {"method": "r²SCAN", "program": "our DFT code", "energy_above_hull_meV_per_atom": 56, "magnetic_order": "none"}, "notes_on_the_results": {"notes": ["By Löwdin's projections, As's p orbital along the axis of Vzz holds 1.27 electrons, and the two across it 1.28 each on average. These counts move charge from anions to cations, so they compare only between sites with like neighbours, and to about 0.03 electron. In our tests an imbalance of under 0.2 electron followed the gradient poorly.", "The gradient at Ni1, Ni2 and Ni3 is less sure than the known error says. In our repeats of gradients over 0.3 × 10²¹ V/m² that passed our other checks, our DFT code's and VASP's sizes differed by over a quarter at 17 of 48 sites of Ni and 12 of 44 of Ir, against 4% of all others.", "At Ni1, Ni2, Ni3 and Si, a coarser mesh of k-points may change the gradient by up to a quarter, or by 0.04 × 10²¹ V/m² where it is small.", "Where the asymmetry is near 1, Vzz's sign and axis say little.", "The remaining notes are on the crystal's structure and ground state.", "Another structure of this formula, one from Alexandria in space group C2/m, lies 7 meV per atom below the crystal."]}, "run_times": {"this_property": ["Our DFT code, r²SCAN single point with electric field gradients (11 atoms, 1,600 k-points): 48 s on 16 vCPUs (Intel Xeon).", "Our DFT code, r²SCAN single point with electric field gradients (11 atoms, 768 k-points): 70 s on 4 vCPUs (Intel Xeon).", "Our DFT code, r²SCAN single point (11 atoms, 768 k-points): 53 s on 4 vCPUs (AMD EPYC).", "Together these used 21 vCPU-minutes."]}}